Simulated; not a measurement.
{"formula": "Fe2B2O5", "space_group": "P-1", "property": "electric field gradients and quadrupole couplings", "method": {"name": "r²SCAN+U (U = 2.5 eV on Fe)", "program": "dft", "known_error": "In our tests on 74 crystals, none a known magnet or with a U, 83 quadrupole couplings lay typically 10% from the measured ones, but small ones can be far off, and in four salts with nearly degenerate d orbitals Fe's Mössbauer splittings were mostly 1.6 to 3 times too large."}, "notes": ["The gradients are for atoms at rest. Vzz is the tensor's principal value of largest size. A coupling is the size of eQVzz/h, for the isotope's tabulated quadrupole moment Q (Stone, IAEA, INDC(NDS)-0833, 2021). A site's number counts its element's sites in the structure's order.", "The gradients are those of the magnetic state, whose order, uneven filling of the orbitals or slight distortion can give a site a gradient or an asymmetry that the structure's symmetry forbids. Where it makes a site's atoms differ, the largest is given. An NQR line leaves out the hyperfine field of that order, which would split it.", "The remaining notes are on the crystal's structure and ground state.", "In our tests on oxides, the gap in r²SCAN with a U missed measured ones by 0.5 eV on average, and was about as often too wide as too narrow.", "r²SCAN+U can choose the wrong magnetic order, or give one to a crystal that really has none."], "caution": "Some of these results are doubtful; see the notes after them.", "values": {"sites": {"Fe1": {"Vzz_1e21_V_per_m2": 15.9, "asymmetry": 0.5}, "Fe2": {"Vzz_1e21_V_per_m2": 19.8, "asymmetry": 0.11}, "B1": {"Vzz_1e21_V_per_m2": 2.71, "asymmetry": 0.5, "Vzz_axis": "at 89° to its shortest bond (to O)", "isotope": "11B", "quadrupole_coupling_size_MHz": 2.66, "highest_NQR_line_MHz": 1.38}, "B2": {"Vzz_1e21_V_per_m2": 2.62, "asymmetry": 0.51, "Vzz_axis": "at 89° to its shortest bond (to O)", "isotope": "11B", "quadrupole_coupling_size_MHz": 2.58, "highest_NQR_line_MHz": 1.34}, "O1": {"Vzz_1e21_V_per_m2": -6.28, "asymmetry": 0.84, "isotope": "17O", "quadrupole_coupling_size_MHz": 3.88, "highest_NQR_line_MHz": 1.05}, "O2": {"Vzz_1e21_V_per_m2": -8.45, "asymmetry": 0.31, "isotope": "17O", "quadrupole_coupling_size_MHz": 5.23, "highest_NQR_line_MHz": 1.54}, "O3": {"Vzz_1e21_V_per_m2": -4.82, "asymmetry": 0.9, "isotope": "17O", "quadrupole_coupling_size_MHz": 2.98, "highest_NQR_line_MHz": 0.802}, "O4": {"Vzz_1e21_V_per_m2": -5.23, "asymmetry": 0.8, "isotope": "17O", "quadrupole_coupling_size_MHz": 3.24, "highest_NQR_line_MHz": 0.886}, "O5": {"Vzz_1e21_V_per_m2": 8.39, "asymmetry": 0.67, "isotope": "17O", "quadrupole_coupling_size_MHz": 5.19, "highest_NQR_line_MHz": 1.45}}}, "structure": {"cell": {"a": 3.265, "b": 6.134, "c": 9.395, "alpha": 104.11, "beta": 90.67, "gamma": 91.83}, "sites": [["Fe", "2i", 0.2373, 0.3636, 0.101], ["Fe", "2i", 0.2652, 0.7908, 0.6373], ["B", "2i", 0.3038, 0.3204, 0.6454], ["B", "2i", 0.3349, 0.8748, 0.1692], ["O", "2i", 0.2139, 0.0866, 0.1792], ["O", "2i", 0.2355, 0.2728, 0.4994], ["O", "2i", 0.2556, 0.5255, 0.7387], ["O", "2i", 0.262, 0.6904, 0.0571], ["O", "2i", 0.4408, 0.1419, 0.7032]], "relaxed_in": "r²SCAN+U (U = 2.5 eV on Fe)", "starting_structure": "a calculated one from the Materials Project"}, "ground_state": {"method": "r²SCAN+U", "program": "dft", "energy_above_hull_meV_per_atom": 8, "magnetic_order": "antiferromagnetic"}, "notes_on_the_results": {"notes": ["By Löwdin's projections, B1's p orbital along the axis of Vzz holds 0.53 electrons, and the two across it 0.63 each on average; B2's p orbital along the axis of Vzz holds 0.53 electrons, and the two across it 0.64 each on average. These counts move charge from anions to cations, so they compare only between sites with like neighbours, and to about 0.03 electron. In our tests an imbalance of under 0.2 electron followed the gradient poorly.", "Where the asymmetry is near 1, Vzz's sign and axis say little.", "The remaining notes are on the crystal's structure and ground state.", "The lowest calculated mixture of competing phases rests on the fitted energy of Fe, with which that metal's compounds are usually off by 0.1 eV for each of its atoms, and seldom by over 0.3. Alloys and other metal-rich compounds of Fe are left out in r²SCAN+U, and one of them might lower the mixture.", "The electrons with a U may settle in several states, and this is the lowest that a search found in this cell."]}, "run_times": {"this_property": ["r²SCAN+U single point with electric field gradients (36 atoms, 120 k-points, spin-polarised): 55 s on 16 vCPUs (AMD EPYC).", "r²SCAN+U single point (36 atoms, 120 k-points, spin-polarised): 78 s on 16 vCPUs (AMD EPYC).", "Together these used 35 vCPU-minutes."]}}